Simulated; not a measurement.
{"formula": "Zn2SnO4", "space_group": "Imma", "property": "point defect", "of": {"defect": "interstitial O"}, "method": {"name": "r²SCAN supercell at one k-point, searched from several starting structures in PBEsol, corrected for its size, and set against HSE06's band edges", "program": "VASP 6.6.1, with our DFT code for the band edges and the permittivity, and pydefect 0.10.1 for the correction", "known_error": "This sort of defect wasn't checked systematically, but donors' levels deeper than 0.1 eV were 0.4 eV from measured ones on average, and anion vacancies' 0.6 eV; formation energies were 0.5 eV off for Schottky and Frenkel pairs, nearly all in halides, and a like calculation of neutral oxygen vacancies was 0.8 eV off."}, "notes": ["Charges from +2 to −2 were calculated, in a supercell of 84 atoms whose images lie 10.5 Å apart. There, at one mean-value k-point, away from Γ, VASP relaxed 15 defect structures with PBEsol, and then, with r²SCAN, the best at each charge that the defect held. A relaxation stops, often at its first step in the second functional, once it is predicted to gain under 4 meV more in the first or 8 meV in the second, and that gain is counted. One that runs out of steps may have up to 50 meV left. The size correction (after Kumagai and Oba) uses a static permittivity of 10.7 to 11.2 by axis.", "O₂ is taken as no richer than at 1000 K and 1 bar, and all else is at 0 K.", "Each charge's spin was chosen in PBEsol, at a k-point that splits degenerate levels, so a higher one may be the true one. Only its likeliest places were calculated, so a lower one may have been missed. Only the nearest neighbours are listed, so longer bonds may be left out. HSE06 often makes so wide a gap too narrow, by a few tenths of an eV or, in the widest, by over 2 eV, so levels may lie further from one edge or both than is given, and one just inside the true gap may be missed. The edges' error also passes into the formation energies of charged states, and of those with a shallow or localised carrier.", "The remaining notes are on the crystal's structure and ground state.", "The gap of an oxide of Zn, Cd, In or tetravalent Sn in r²SCAN is often half the real one."], "caution": "Some of these results are doubtful; see the notes after them.", "values": {"host_band_gap_eV": 2.82, "stable_charges": [1, 0], "transition_levels": [{"charges": "+1/0", "above_valence_band_eV": 1.11, "below_conduction_band_eV": 1.7}], "formation_energy_with_fermi_level_at_valence_band_top_eV": {"+1": 2.08, "0": 3.2, "-1": 6.15, "-2": 8.97}, "formation_energy_with_fermi_level_in_mid_gap_eV": 3.2, "growth_for_these_energies": {"favours_the_defect": "most", "chemical_potentials_from_elements_at_0_K_eV": {"O": -1.1}, "in_equilibrium_with": ["the phases into which the crystal would decompose, in its place", "O₂ gas at 1000 K and 1 bar"]}, "opposite_growth": {"chemical_potentials_from_elements_at_0_K_eV": {"O": -2.8}, "in_equilibrium_with": ["the phases into which the crystal would decompose, in its place", "elemental Sn", "solid ZnO from the Materials Project"], "adds_to_formation_energy_eV": 1.7}, "unpaired_electrons": {"+1": 1, "0": 0}, "capture_of_a_carrier": {"charge_before": 1, "captures": "electron", "zero_phonon_line_eV": 1.7, "relaxation_energy_eV": 0.88, "mean_phonon_energy_meV": 85, "huang_rhys_factor": 10.4, "classical_barrier_to_nonradiative_capture_eV": 0.19, "emission_peak_if_radiative_eV": 0.82, "emission_width_at_300_K_eV": 0.67}}, "structure": {"cell": {"a": 5.996, "b": 6.236, "c": 8.672}, "sites": [["Zn", "4c", 0.25, 0.25, 0.25], ["Zn", "4e", 0, 0.25, 0.641], ["Sn", "4a", 0, 0, 0], ["O", "8h", 0, 0.0168, 0.2348], ["O", "8i", 0.2332, 0.25, 0.0008]], "relaxed_in": "r²SCAN", "starting_structure": "a calculated one from the Materials Project"}, "ground_state": {"method": "r²SCAN", "program": "our DFT code", "energy_above_hull_meV_per_atom": 19, "magnetic_order": "none"}, "notes_on_the_results": {"notes": ["Aligned by the mean electrostatic potential, HSE06's valence-band top lies 0.95 eV below r²SCAN's, and its conduction-band bottom 0.29 eV above r²SCAN's, whose gap is 1.58 eV with the supercell's settings. These values leave out spin–orbit coupling, which hardly changes the ground state's gap. Unless it is said below, a deep level stays put while those edges move, so its depth changes by that edge's shift.", "No negative state was found to be stable in the gap (though the crossing (0/−1) lies only 0.14 eV inside the conduction band).", "At a charge of 0, it has 1 O at 1.47 Å, and one O atom has moved 0.8 Å away from it. At a charge of +1, with one unpaired electron and 67% of the atoms' spin on two O, it has 1 O at 1.37 Å, and one O atom has moved 0.8 Å away from it.", "At a charge of −2 it or the atoms near it can rearrange, but the best such structure that was found misses being stable by 0.15 eV where it comes nearest: it has 2 Zn at 1.92 Å, 1 Sn at 2.06 Å and 2 O at 2.29 Å.", "These energies put the crystal 19 meV per atom above its competing phases of other formulas, which is within the functional's error, so it is taken as level with them, which narrows the chemical potentials' range or fixes them. From its element at 0 K, whatever else that would form, it costs 1.10 eV less.", "At a charge of +1 the defect can capture an electron from the conduction-band bottom, which frees 1.70 eV. The atoms then move, by 1.7 amu^½ Å in mass-weighted distance, and give 0.88 eV to phonons, so the emission peaks at 0.82 eV. Of that relaxation, 0.30 eV is the correction for the cell's size, mostly for the ions' polarisation beyond it. The motion and its forces are only those within the cell. By the forces that set off that motion, the phonons' mean energy is 85 meV, and so the Huang–Rhys factor is 10. That makes the band 0.65 eV wide at half its height in the cold, and 0.67 eV at 300 K. The two states' parabolas cross 0.19 eV up, which is the classical barrier to capture without light. Any error in HSE06's gap passes into these energies. Stiff modes rule the phonons' mean energy, so the Huang–Rhys factor is a lower bound. In our tests in GaN, this method's emission peaks were 0.15 to 0.9 eV too low.", "With the Fermi level at the valence-band top, the formation energy is 3.82 eV at a charge of +2. By these runs that charge is never stable, and in a larger cell the defect may not keep it.", "The remaining notes are on the crystal's structure and ground state.", "Learned potentials relaxed some other structures of this formula and put them higher, and DFT didn't calculate them, so one may still be lower."]}, "run_times": {"this_property": ["Our DFT code, r²SCAN single point (14 atoms, 4×4×4 k-mesh): 7 s on 4 vCPUs (AMD EPYC).", "Our DFT code, HSE06 single point (14 atoms, 4×4×4 k-mesh): 36 s on 16 vCPUs (AMD EPYC).", "Our DFT code, r²SCAN single point with band energies (14 atoms, 5×5×5 k-mesh, bands at 4 k-points): 9 s on 4 vCPUs (AMD EPYC).", "Our DFT code, r²SCAN DFPT Γ-point phonons, permittivity and Born charges with their ground state (14 atoms, 5×5×5 k-mesh, further k-points of its own for the field's response): 59 s on 16 vCPUs (AMD EPYC).", "pydefect, finite-size charge corrections, 15 runs: 2 to 3 s each on 4 vCPUs (AMD EPYC), summing to 31 s.", "Its runs, timed or not, include those on the perfect crystal, and any on an element, but not those behind its hull of competing phases."]}}